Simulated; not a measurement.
{"subject": "A step of wet etching: the Si–Ge bond of Si(GeH₃)(OH)₂–GeH₃, attacked in water by H₂O₂ with H₃O⁺, as an oxidant, with 3 further water molecules", "context": "The cluster is a free molecule that stands for one site of SiGe, with no lattice to hold it. The etchant is met in acid peroxide baths. Clusters and etchants are crossed systematically, so this needn't be a workable etch, and one step's rate isn't a film's etch rate.", "cluster_smiles": "O[Si:1](O)([GeH3])[GeH3:2]", "etchant_smiles": "[OH:3][OH:4].[OH3+]", "numbered_atoms": "1 is the centre, 2 leaves it, and 3 or an atom like it attacks, and parts from 4. Protons on N, O, S and halogens are free to move, so the names are of the starting forms.", "total_charge": 1, "method": {"search": "A learned potential (OrbMol-v2), with a correction for the solvent that we fitted to DFT, searched at random for the complexes, intermediates and saddles, with protons passing directly or by way of the other molecules. It kept only paths on which the named etchant breaks the named bond, though a water may bind the centre too, and which leave the cluster's other bonds whole. So an attack by another of the molecules, on another bond or on a capping group may be faster. Most of that search ran on a quicker network that we taught to copy the potential, which then refined the lowest. All structures are closed shells, so no path by way of radicals, or of the solid's own electrons and holes, was searched.", "structures_and_vibrations": "B3LYP-D4 in PySCF, in a C-PCM continuum of water with SMD's radii (but at least 2 Å for metals), then converged the lowest candidates, followed each saddle downhill to both its ends by relaxations in short steps, and gave the vibrations, by differences of its forces. Its basis is def2-SVP on H to F, and def2-TZVP on heavier atoms without the main groups' f functions, with diffuse functions on N, chalcogens and halogens. Every structure, vibration and energy here is from DFT or beyond. ", "energies": "Final energies are single points by PySCF, in the def2-TZVPD basis with density fitting, in SMD's continuum of water at 25 °C, with SMD18's radii for Br and I and at least 2 Å for each metal. Elements past Kr have def2's scalar-relativistic core potentials, and there is no other relativity, no spin–orbit coupling and no counterpoise correction. The second continuum is C-PCM, with 1.2 times the van der Waals radii (1.32 Å for H, and at least 2.4 Å for metals) and no surface tensions. The values in a vacuum are on the same structures. There most ions with two or more negative charges don't bind their last electrons, which only the basis holds in. CCSD(T) is a composite estimate of its basis limit in a vacuum, with ωB97M-V's solvation energy added: Hartree–Fock in quadruple zeta, MP2's correlation extrapolated from triple and quadruple zeta (both by PySCF), and Psi4's DLPNO-CCSD(T) less its local MP2 in triple zeta, with its normal cut-offs, but for a tight one on pairs and looser ones on triples. The bases are jun-cc-pV(n+d)Z for H, B to F and Al to Cl, cc-pwCVnZ for the d block, and aug-cc-pwCVnZ less its highest diffuse shell for the heavier p block, with core potentials from Cu on. The d block's outer cores and the heavier p block's d shells are correlated, and other cores are frozen. On 14 small reactions of ours, the local approximation was 0.014 eV (0.6% of their mean size) from canonical CCSD(T) on average, and at most 0.04 eV (3%), and bound every complex a little too weakly.", "charges_and_bond_orders": "Charges, Wiberg's bond orders (both in intrinsic atomic orbitals) and frontier levels are ωB97M-V's in SMD. Atoms are numbered by their lines in that point's own structure, and angles are in degrees.", "free_energies": "A free energy adds to each method's energy the zero-point and thermal terms of a rigid rotor and harmonic oscillator, with Grimme's free-rotor entropy for soft modes, at 1 mol/L. Each state is the lowest arrangement that was found for it, with no symmetry number or entropy of conformers, so values are for one bond. Changes of conformer and of hydrogen bonds, the moves of protons away from an intermediate's centre or within the reactants' and products' complexes, and a metal's uptake of water are all taken to be fast.", "barriers_and_rates": "The barrier is the largest rise in free energy along the path, from the separate reactants, their complex, or any intermediate that is reached before that rise's top. B3LYP-D4, with estimated thermal terms, judges which minima off the path are so reached. But where such a minimum seemed deep enough to raise the barrier, and its way in lay within about 30 kJ/mol of that top, ωB97M-V at 25 °C settles it for all methods. Every method's barrier is along the path that is lowest by ωB97M-V, which needn't be its own lowest. Rates are Eyring's, with no tunnelling or recrossing. The continuum is that of pure water at 25 °C at every temperature, which is a rough stand-in for a hot or concentrated bath, and its own entropy is counted in the energy. Bringing molecules together costs a gas's entropy here, so a barrier from the separate reactants probably grows too fast with temperature, by roughly 15 kJ/mol in 100 K, and these rates give no reliable activation energy."}, "known_errors": "These calculations missed their check against measurements, in every method. On 31 measured rates of molecules in water, ωB97M-V's barriers are 13 kJ/mol (17%) off on average, which is over a hundredfold in rate. It orders 49 of 53 clearly different pairs of molecules' rates rightly, but its differences are about as far off as the measured ones are large. Against 19 etch rates of Si, Ge and their compounds, each taken as one site's barrier, it's 27 kJ/mol (30%) off, and orders only 16 of 21 clear pairs rightly, so it doesn't predict selectivities. Its 22 activation energies are 30 kJ/mol (51%) too low on average. No molecule tested an oxidation, fluoride's attack on Si, or any bond of Si or Ge but Si–O, and nothing tested HfO₂, ZrO₂, a low-k film or any III–V compound but AlN. For bonds of Ge, ωB97M-V rightly makes SiGe slower than Si in TMAH, but with a barrier 40 kJ/mol (46%) too high. That of Ge in H₂O₂ is 57 (83%) too high, which wrongly makes it slower than Si there, though it really etches far faster. In our oxidations by peroxides, ωB97M-V is on average 14 kJ/mol (about 12% of the barrier) above CCSD(T) at 100 highest saddles whose O–O is over 1.7 Å, by up to 49, but on average level with it at 292 shorter ones. So a barrier with a long O–O is probably too high, and its choice between two mechanisms with unlike O–O lengths is unreliable. The products' complex is the lowest oxidised form that was found, which may lie further steps beyond the last saddle. In our own tests, three new searches in place of the one, with an earlier and less thorough way of following them up, moved 102 barriers by 4 kJ/mol (6%) on average, 13 of them by over 10, and by at most 26. Converging and vibrating the structures again in a triple-zeta basis on every atom moved 21 smaller cases' barriers by 1.2 kJ/mol (1.4%) on average, and by at most 4. The forces leave out the grid's response. Adding it, on a finer grid, moved 34 structures' free energies by 0.3 kJ/mol on average (0.4% of a typical barrier), and by at most 3.", "separate_reactants": {"about": "The zero of every level is the cluster alone at 1 mol/L, and the etchant together with its waters at 1 mol/L, each in the continuum. That leaves out the coming together of H₂O₂ and H₃O⁺ from a dilute bath, whose free energy is +17 kJ/mol by ωB97M-V at 1 mol/L, from three waters round each. The etchant's waters are arranged as in a further search, for forms with fewer hydrogen bonds, whose softer vibrations lower the free energy. ", "cluster": {"centre": "Si2", "centre's_charge": 1.14, "centre's_neighbours": [{"atoms": "Si2–Ge5", "group": "GeH₃, which leaves", "length_ang": 2.399, "bond_order": 0.91, "charge": 0.15}, {"atoms": "Si2–O1", "group": "OH", "length_ang": 1.664, "bond_order": 0.75, "charge": -0.91, "hydrogen_bonds_accepted": 0, "angle_from_the_leaving_atom": 110}, {"atoms": "Si2–O3", "group": "OH", "length_ang": 1.664, "bond_order": 0.75, "charge": -0.91, "hydrogen_bonds_accepted": 0, "angle_from_the_leaving_atom": 110}, {"atoms": "Si2–Ge4", "group": "GeH₃", "length_ang": 2.386, "bond_order": 0.94, "charge": 0.19, "angle_from_the_leaving_atom": 115}], "highest_filled_eV": -9.09, "lowest_empty_eV": 0.843}, "etchant_with_its_waters": {"molecules": "H₂O₂ + H₃O⁺ + 3 H₂O", "highest_filled_eV": -10.837, "imaginary_modes_counted_as_real_per_cm": ["13i"]}}, "mechanism": "oxidation in several steps", "lowest_path_found": [{"point": "the reactants' complex", "molecules": "Ge₂SiH₈O₂ + H₂O₂ + H₃O⁺ + 3 H₂O", "free_energy_at_25_C_kJ_per_mol": {"ωB97M-V": 14.4, "PBE0-D3(BJ)": 5.5, "r²SCAN-D4": 5.7, "LC-ωPBE-D3(BJ)": 13.3, "ωB97M-V in C-PCM": 15.8}, "energy_without_thermal_terms_by_ωB97M-V_kJ_per_mol": -54.1, "centre": "Si2", "centre's_charge": 1.1, "centre's_neighbours": [{"atoms": "Si2–Ge5", "group": "GeH₃, which leaves", "length_ang": 2.392, "bond_order": 0.93, "charge": 0.19}, {"atoms": "Si2–O1", "group": "OH", "length_ang": 1.668, "bond_order": 0.74, "charge": -0.87, "hydrogen_bonds_accepted": 1, "angle_from_the_leaving_atom": 105}, {"atoms": "Si2–O3", "group": "OH", "length_ang": 1.666, "bond_order": 0.74, "charge": -0.88, "hydrogen_bonds_accepted": 1, "angle_from_the_leaving_atom": 109}, {"atoms": "Si2–Ge4", "group": "GeH₃", "length_ang": 2.391, "bond_order": 0.94, "charge": 0.19, "angle_from_the_leaving_atom": 118}], "imaginary_modes_counted_as_real_per_cm": ["10i"]}, {"point": "saddle 1", "what": "Between the two ends of its descents, Si2–O7 forms, H21 moves from O9 to O1 and H23 moves from O7 to O10.", "unstable_mode_per_cm": "231i", "that_mode_mostly_changes": ["O9–H21", "O1–H21"], "free_energy_at_25_C_kJ_per_mol": {"ωB97M-V": 60.6, "PBE0-D3(BJ)": 59.0, "r²SCAN-D4": 52.9, "LC-ωPBE-D3(BJ)": 61.8, "ωB97M-V in C-PCM": 59.6}, "energy_without_thermal_terms_by_ωB97M-V_kJ_per_mol": -1.5, "centre": "Si2", "centre's_charge": 1.07, "centre's_neighbours": [{"atoms": "Si2–Ge5", "group": "GeH₃, which leaves", "length_ang": 2.399, "bond_order": 0.92, "charge": 0.18}, {"atoms": "Si2–O1", "group": "OH₂", "length_ang": 1.808, "bond_order": 0.5, "charge": -0.74, "hydrogen_bonds_accepted": 0, "angle_from_the_leaving_atom": 97}, {"atoms": "Si2–O3", "group": "OH", "length_ang": 1.672, "bond_order": 0.73, "charge": -0.86, "hydrogen_bonds_accepted": 1, "angle_from_the_leaving_atom": 118}, {"atoms": "Si2–Ge4", "group": "GeH₃", "length_ang": 2.396, "bond_order": 0.94, "charge": 0.21, "angle_from_the_leaving_atom": 121}, {"atoms": "Si2–O7", "group": "OH(O)", "length_ang": 2.283, "bond_order": 0.22, "charge": -0.39, "hydrogen_bonds_accepted": 0, "angle_from_the_leaving_atom": 83}], "other_changing_bonds": [{"atoms": "O1–H21", "length_ang": 1.135, "bond_order": 0.49}, {"atoms": "O7–H23", "length_ang": 1.031, "bond_order": 0.64}, {"atoms": "O9–H21", "length_ang": 1.3, "bond_order": 0.34}, {"atoms": "O10–H23", "length_ang": 1.528, "bond_order": 0.19}]}, {"point": "intermediate 1", "what": "an adduct", "molecules": "Ge₂SiH₁₀O₄ + H₃O⁺ + 3 H₂O", "free_energy_at_25_C_kJ_per_mol": {"ωB97M-V": 55.5, "PBE0-D3(BJ)": 53.6, "r²SCAN-D4": 45.0, "LC-ωPBE-D3(BJ)": 58.0, "ωB97M-V in C-PCM": 57.6}, "energy_without_thermal_terms_by_ωB97M-V_kJ_per_mol": -13.8, "centre": "Si2", "centre's_charge": 1.08, "centre's_neighbours": [{"atoms": "Si2–Ge5", "group": "GeH₃, which leaves", "length_ang": 2.402, "bond_order": 0.91, "charge": 0.18}, {"atoms": "Si2–O1", "group": "OH₂", "length_ang": 2.145, "bond_order": 0.27, "charge": -0.72, "hydrogen_bonds_accepted": 0, "angle_from_the_leaving_atom": 86}, {"atoms": "Si2–O3", "group": "OH", "length_ang": 1.686, "bond_order": 0.71, "charge": -0.86, "hydrogen_bonds_accepted": 1, "angle_from_the_leaving_atom": 119}, {"atoms": "Si2–Ge4", "group": "GeH₃", "length_ang": 2.393, "bond_order": 0.93, "charge": 0.19, "angle_from_the_leaving_atom": 122}, {"atoms": "Si2–O7", "group": "O(O)", "length_ang": 1.793, "bond_order": 0.54, "charge": -0.5, "hydrogen_bonds_accepted": 1, "angle_from_the_leaving_atom": 91}]}, {"point": "saddle 2", "what": "Between the two ends of its descents, Ge5–O6 forms, Si2–Ge5 breaks, O6–O7 breaks and H12 moves from O1 to O7.", "unstable_mode_per_cm": "390i", "that_mode_mostly_changes": ["O6–O7", "Ge5–O6"], "free_energy_at_25_C_kJ_per_mol": {"ωB97M-V": 86.8, "PBE0-D3(BJ)": 70.2, "r²SCAN-D4": 42.1, "LC-ωPBE-D3(BJ)": 103.1, "ωB97M-V in C-PCM": 77.3}, "energy_without_thermal_terms_by_ωB97M-V_kJ_per_mol": 23.5, "centre": "Si2", "centre's_charge": 1.24, "centre's_neighbours": [{"atoms": "Si2–Ge5", "group": "GeH₃, which leaves", "length_ang": 2.511, "bond_order": 0.68, "charge": 0.12}, {"atoms": "Si2–O1", "group": "OH₂", "length_ang": 1.873, "bond_order": 0.4, "charge": -0.7, "hydrogen_bonds_accepted": 0, "angle_from_the_leaving_atom": 165}, {"atoms": "Si2–O3", "group": "OH", "length_ang": 1.693, "bond_order": 0.67, "charge": -0.86, "hydrogen_bonds_accepted": 1, "angle_from_the_leaving_atom": 99}, {"atoms": "Si2–Ge4", "group": "GeH₃", "length_ang": 2.405, "bond_order": 0.88, "charge": 0.15, "angle_from_the_leaving_atom": 98}, {"atoms": "Si2–O6", "group": "O(O)", "length_ang": 1.7, "bond_order": 0.7, "charge": -0.55, "hydrogen_bonds_accepted": 0, "angle_from_the_leaving_atom": 75}], "other_changing_bonds": [{"atoms": "Ge5–O6", "length_ang": 2.65, "bond_order": 0.12}, {"atoms": "O6–O7", "length_ang": 1.598, "bond_order": 0.83}]}, {"point": "the products' complex", "molecules": "Ge₂SiH₈O₃ + H₃O⁺ + 4 H₂O", "free_energy_at_25_C_kJ_per_mol": {"ωB97M-V": -460.9, "PBE0-D3(BJ)": -447.5, "r²SCAN-D4": -460.9, "LC-ωPBE-D3(BJ)": -454.9, "ωB97M-V in C-PCM": -464.4}, "energy_without_thermal_terms_by_ωB97M-V_kJ_per_mol": -532.1, "centre": "Si2", "centre's_charge": 1.55, "centre's_neighbours": [{"atoms": "Si2–Ge5", "group": "GeH₃(O), which leaves", "length_ang": 3.198, "bond_order": 0, "charge": 0.82}, {"atoms": "Si2–O1", "group": "OH", "length_ang": 1.639, "bond_order": 0.79, "charge": -0.92, "hydrogen_bonds_accepted": 0}, {"atoms": "Si2–O3", "group": "OH", "length_ang": 1.656, "bond_order": 0.72, "charge": -0.9, "hydrogen_bonds_accepted": 1}, {"atoms": "Si2–Ge4", "group": "GeH₃", "length_ang": 2.381, "bond_order": 0.89, "charge": 0.14}, {"atoms": "Si2–O6", "group": "O(Ge)", "length_ang": 1.641, "bond_order": 0.74, "charge": -0.96, "hydrogen_bonds_accepted": 1}]}], "barrier": {"at_25_C_kJ_per_mol": {"ωB97M-V": 86.8, "PBE0-D3(BJ)": 70.2, "r²SCAN-D4": 52.9, "LC-ωPBE-D3(BJ)": 103.1, "ωB97M-V in C-PCM": 77.3}, "range_over_the_methods_kJ_per_mol": 50.2, "that_range_as_percent_of_ωB97M-V's_barrier": 58, "by_ωB97M-V_it_runs": "from the separate reactants to saddle 2", "its_parts_by_ωB97M-V_kJ_per_mol": {"energy_in_a_vacuum": -61.9, "the_continuum": 85.4, "zero_point_energy": 3.1, "thermal_enthalpy": -3.6, "minus_T_times_entropy": 63.8}, "the_same_rise_by_the_structures'_B3LYP-D4_kJ_per_mol": 69.7}, "rates": [{"celsius": 25, "barrier_by_ωB97M-V_kJ_per_mol": 86.8, "log10_of_the_rate_per_second_with_1_mol_per_L_of_etchant_with_its_parts_together": {"ωB97M-V": -2.4, "PBE0-D3(BJ)": 0.5, "r²SCAN-D4": 3.5, "LC-ωPBE-D3(BJ)": -5.3, "ωB97M-V in C-PCM": -0.7}}, {"celsius": 80, "barrier_by_ωB97M-V_kJ_per_mol": 98.6, "log10_of_the_rate_per_second_with_1_mol_per_L_of_etchant_with_its_parts_together": {"ωB97M-V": -1.7, "PBE0-D3(BJ)": 0.7, "r²SCAN-D4": 3.3, "LC-ωPBE-D3(BJ)": -4.1, "ωB97M-V in C-PCM": -0.3}}], "net_reaction": {"about": "That bond's reaction with the neutral reagent, between separate molecules in the continuum with no explicit water, each at 1 mol/L but for water, which is pure. The path's own products may differ from these, as by taking up water. Against eight measured equilibria, ωB97M-V's net reactions are 28 kJ/mol (109%) too favourable for the four in which HF replaces a borate's OH, and 6 (47%) off on average for the rest.", "smiles": "OO + O[Si](O)([GeH3])[GeH3] >> O + O[Si](O)([GeH3])[O][GeH3]", "free_energy_at_25_C_kJ_per_mol": {"ωB97M-V": -470.1, "PBE0-D3(BJ)": -449.2, "r²SCAN-D4": -461.9, "LC-ωPBE-D3(BJ)": -463.4, "CCSD(T)": -476.9, "ωB97M-V in C-PCM": -467.3}, "energy_without_thermal_terms_by_ωB97M-V_kJ_per_mol": -485.3}, "other_saddles_or_held_points": {"about": "These are the structures' own B3LYP-D4 energies, with no thermal terms, above the reactants' complex. None is on the paths above.", "list": [{"between": ["the reactants' complex", "an adduct"], "is_a_saddle": true, "energy_kJ_per_mol": 88.0, "changing_bonds_ang": ["Si–O 2.02", "O–H 1.25", "O–H 1.17"]}, {"between": ["the products' complex", "an adduct"], "is_a_saddle": true, "energy_kJ_per_mol": 90.6, "changing_bonds_ang": ["Si–Ge 2.49", "Si–O 1.78", "Ge–O 2.68", "O–O 1.62", "O–H 1.52", "O–H 1.04"]}]}, "starts_in_the_search": 8262, "series": ["Si–GeH₃, with OH or GeH₃ on the centre, in which what changes is the number of GeH₃ groups on the centre", "Si(GeH₃)–GeH₃, with H or OH on the centre, in which what changes is the number of OH groups on the centre", "Si(GeH₃)–GeH₃, with OH or F on the centre, in which what changes is the number of F groups on the centre", "M(OH)₂ with two M′H₃ groups, one of which leaves, in which what changes is the elements M and M′", "Si(GeH₃)(OH)₂–GeH₃ with each etchant"], "structures_ang": {"the separate cluster": ["O -1.335 -1.035 1.150", "Si -0.541 0.064 0.185", "O -1.574 1.255 -0.349", "Ge 1.015 1.164 1.622", "Ge 0.428 -1.064 -1.697", "H -1.884 -1.717 0.731", "H -2.167 1.060 -1.092", "H 0.290 1.842 2.804", "H 2.030 0.153 2.190", "H 1.793 2.245 0.845", "H 1.190 -0.071 -2.600", "H 1.421 -2.152 -1.238", "H -0.665 -1.744 -2.552"], "the reactants' complex": ["O 0.537 -0.659 1.131", "Si 0.415 -1.259 -0.420", "O -0.020 -0.060 -1.491", "Ge -1.364 -2.854 -0.523", "Ge 2.622 -2.007 -0.962", "O 1.796 1.674 1.648", "O 0.997 2.568 0.854", "O -2.296 1.363 -1.151", "O -1.555 2.098 1.144", "O -1.752 -0.140 2.514", "O 1.867 1.891 -1.608", "H -0.289 -0.552 1.663", "H 0.645 0.659 -1.642", "H -1.089 -4.043 0.419", "H -1.539 -3.396 -1.955", "H -2.689 -2.189 -0.089", "H 3.132 -3.045 0.057", "H 2.658 -2.646 -2.365", "H 3.593 -0.805 -0.958", "H 1.367 0.789 1.486", "H 1.324 2.407 -0.074", "H -3.073 0.782 -1.123", "H -1.530 0.775 -1.379", "H -0.559 2.271 1.042", "H -1.912 1.816 0.201", "H -1.663 1.290 1.737", "H -2.527 -0.678 2.284", "H -1.725 -0.113 3.485", "H 1.867 2.553 -2.319", "H 2.760 1.508 -1.606"], "saddle 1": ["O -1.338 0.991 -1.661", "Si 0.140 0.090 -1.138", "O 0.526 1.303 -0.054", "Ge 1.245 0.049 -3.263", "Ge -0.968 -1.862 -0.292", "O 3.218 -0.213 -0.616", "O 2.013 -0.961 -0.363", "O -0.431 -0.643 3.197", "O -3.030 1.665 -0.046", "O 2.036 -1.135 2.188", "O -1.291 1.707 1.974", "H -1.764 0.709 -2.489", "H 1.382 1.239 0.395", "H 2.114 1.308 -3.446", "H 0.167 0.042 -4.368", "H 2.125 -1.202 -3.424", "H -1.605 -2.594 -1.494", "H -2.104 -1.435 0.659", "H -0.043 -2.847 0.443", "H 3.772 -0.872 -1.073", "H -2.141 1.319 -0.930", "H -0.783 0.195 2.818", "H 2.024 -1.075 0.662", "H -1.046 -1.327 2.890", "H -2.517 1.754 0.808", "H -3.375 2.550 -0.252", "H 2.297 -2.010 2.515", "H 1.124 -0.974 2.556", "H -1.184 2.519 2.494", "H -0.561 1.709 1.311"], "intermediate 1": ["O -1.527 0.781 -1.716", "Si 0.402 0.083 -1.089", "O 0.330 1.481 -0.149", "Ge 1.042 0.372 -3.377", "Ge -0.728 -1.895 -0.329", "O 3.040 0.420 -0.666", "O 1.958 -0.531 -0.444", "O -0.019 -0.826 3.132", "O -3.268 1.243 0.228", "O 2.176 -1.099 2.053", "O -1.223 1.335 2.086", "H -1.966 0.223 -2.379", "H 1.191 1.766 0.195", "H 1.205 1.869 -3.717", "H -0.043 -0.203 -4.314", "H 2.372 -0.343 -3.695", "H -1.376 -2.587 -1.548", "H -1.854 -1.534 0.659", "H 0.211 -2.909 0.356", "H 3.581 -0.047 -1.329", "H -2.211 0.945 -0.994", "H -0.495 -0.022 2.779", "H 2.101 -0.875 1.055", "H -0.582 -1.584 2.903", "H -3.842 0.474 0.366", "H -2.673 1.265 1.014", "H 1.200 -0.967 2.522", "H 2.799 -0.467 2.453", "H -1.167 2.133 2.634", "H -0.632 1.496 1.309"], "saddle 2": ["O 0.448 1.126 -0.561", "Si -0.765 0.699 0.800", "O -1.200 -0.694 -0.058", "Ge -2.047 2.664 0.268", "Ge -1.850 0.176 3.003", "O 0.526 0.565 1.898", "O 2.015 0.725 1.341", "O 0.114 0.546 -3.078", "O 1.524 -1.818 -2.938", "O 0.708 -2.434 -0.608", "O 2.583 -1.920 1.034", "H 1.386 1.050 -0.264", "H -1.950 -1.199 0.297", "H -2.238 2.828 -1.258", "H -1.317 3.926 0.784", "H -3.443 2.636 0.926", "H -1.305 -1.034 3.803", "H -1.847 1.391 3.964", "H -3.349 -0.139 2.719", "H 2.356 1.392 1.964", "H 1.052 -2.220 -1.560", "H 1.253 -2.452 -3.622", "H -0.825 0.429 -3.300", "H 0.434 1.246 -3.671", "H 1.470 -2.244 0.068", "H 1.028 -0.987 -3.131", "H -0.038 -1.786 -0.411", "H 0.319 0.893 -1.537", "H 2.483 -0.963 1.261", "H 2.475 -2.401 1.870"], "the products' complex": ["O 0.486 -1.273 1.366", "Si -0.205 0.210 1.268", "O 0.640 1.171 0.216", "Ge -0.295 1.158 3.451", "Ge -3.073 1.276 0.338", "O -1.715 0.074 0.640", "O -1.983 -2.106 -1.003", "O 0.033 -1.442 -2.424", "O 2.051 -1.813 -0.827", "O -0.235 1.096 -2.374", "O 3.251 0.588 -0.309", "H -1.955 -1.377 -0.335", "H 1.615 1.039 0.114", "H -1.068 2.494 3.426", "H 1.121 1.438 3.996", "H -1.010 0.217 4.442", "H -2.408 2.642 0.125", "H -3.768 0.734 -0.914", "H -3.955 1.230 1.592", "H 2.628 -1.016 -0.731", "H -1.845 -2.925 -0.502", "H 0.079 1.258 -1.450", "H 0.858 -1.623 -1.860", "H -0.778 -1.770 -1.874", "H 2.639 -2.576 -0.940", "H 1.030 -1.595 0.607", "H 0.373 1.585 -2.950", "H -0.058 -0.414 -2.480", "H 3.897 0.610 0.415", "H 3.650 1.109 -1.024"]}, "run_times": ["search by a learned potential (OrbMol-v2) plus a model of solvation (30 atoms): 869 s on 32 vCPUs (Intel Xeon).", "convergence of saddles, with the descents to their ends, by B3LYP-D4 in C-PCM water, in PySCF, 4 runs (30 atoms): 889 to 1,258 s each on 16 vCPUs (AMD EPYC, Intel Xeon).", "relaxation of the lowest candidates by B3LYP-D4 in C-PCM water, in PySCF, 3 runs (30 atoms): 554 to 813 s each on 16 vCPUs (AMD EPYC, Intel Xeon).", "vibrations by B3LYP-D4 in C-PCM water, in PySCF, 5 runs (30 atoms): 794 to 1,327 s each on 32 vCPUs (AMD EPYC, Intel Xeon).", "def2-TZVPD single points in PySCF, in four functionals in SMD water, and in ωB97M-V also in C-PCM and a vacuum, 7 runs (30 atoms): 659 to 1,007 s each on 8 vCPUs (AMD EPYC, Intel Xeon).", "search by a learned potential (OrbMol-v2) plus a model of solvation, 3 runs (13 to 17 atoms): 92 to 549 s each on 16 vCPUs (AMD EPYC, Intel Xeon).", "relaxation of the lowest candidates by B3LYP-D4 in C-PCM water, in PySCF, 5 runs (3 to 17 atoms): 17 to 216 s each on 4 vCPUs (AMD EPYC).", "vibrations by B3LYP-D4 in C-PCM water, in PySCF, 3 runs (13 to 17 atoms): 135 to 293 s each on 16 vCPUs (AMD EPYC, Intel Xeon).", "search by a learned potential (OrbMol-v2) plus a model of solvation, 2 runs (3 to 4 atoms): 10 to 60 s each on 4 vCPUs (AMD EPYC).", "vibrations by B3LYP-D4 in C-PCM water, in PySCF, 2 runs (3 to 4 atoms): 7 to 13 s each on 4 vCPUs (AMD EPYC).", "def2-TZVPD single points in PySCF, in four functionals in SMD water, and in ωB97M-V also in C-PCM and a vacuum, 5 runs (3 to 17 atoms): 18 to 254 s each on 4 vCPUs (AMD EPYC, Intel Xeon)."]}